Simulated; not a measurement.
{"formula": "SrCuTeF", "space_group": "P4/nmm", "property": "point defect", "of": {"defect": "Li on Sr's site"}, "method": {"name": "DD-RSH-CAM supercell at one k-point, with the atoms held where r²SCAN left them after a search in PBEsol, and corrected for its size", "program": "VASP 6.6.1, with our DFT code for the band gap and the permittivities, and pydefect 0.10.1 for the correction", "known_error": "Four deep acceptors' levels were 0.4 to 1.2 eV deeper than measured."}, "notes": ["Charges from +1 to −1 were calculated, in a supercell of 48 atoms whose images lie 9.5 Å apart. There, at one mean-value k-point, away from Γ, VASP relaxed seven defect structures with PBEsol, and then, with r²SCAN, the best at each charge that the defect held. A relaxation stops, often at its first step in the second functional, once it is predicted to gain under 4 meV more in the first or 8 meV in the second, and that gain is counted. One that runs out of steps may have up to 50 meV left. The size correction (after Kumagai and Oba) uses a static permittivity of 12.1 to 13.1 by axis.", "Only the nearest neighbours are listed, so longer bonds may be left out.", "A shallow level's depth isn't the hybrid's own, since the model takes its mass and permittivity from the study in r²SCAN.", "The remaining notes are on the crystal's structure and ground state.", "r²SCAN puts Cu's and Ag's filled d levels too high, so such a compound's gap is typically 0.6 to 1.1 eV too narrow, and can close.", "With spin–orbit coupling a gap in r²SCAN is usually too narrow, so it needn't be nearer the real one than the gap without."], "caution": "Some of these results are doubtful; see the notes after them.", "values": {"host_band_gap_eV": 3.24, "stable_charges": [0, -1], "transition_levels": [{"charges": "0/-1", "above_valence_band_eV": 0.08, "below_conduction_band_eV": 3.16, "kind": "shallow acceptor"}]}, "structure": {"origin_choice": 2, "cell": {"a": 4.24, "c": 9.206}, "sites": [["Sr", "2c", 0.25, 0.25, 0.3542], ["Cu", "2a", 0.75, 0.25, 0], ["Te", "2c", 0.25, 0.25, 0.8262], ["F", "2b", 0.75, 0.25, 0.5]], "relaxed_in": "r²SCAN", "starting_structure": "a calculated one from the Materials Project"}, "ground_state": {"method": "r²SCAN", "program": "our DFT code", "energy_above_hull_meV_per_atom": 11, "magnetic_order": "none"}, "notes_on_the_results": {"notes": ["VASP then ran DD-RSH-CAM on two of the defect's structures and on the perfect cell, with the atoms held. Those are the states that were stable in r²SCAN or might become so, and the hybrid hasn't tested any other charge. The valence-band top is the perfect cell's highest level, moved by r²SCAN's step from its k-point to the true top, and the gap of 3.2 eV is DD-RSH-CAM's by our DFT code. These values leave out spin–orbit coupling, which narrows the ground state's gap by 0.15 eV. DD-RSH-CAM's share of exact exchange falls from 100% at short range to 17% at long range, which is the inverse of the crystal's electronic permittivity, and is half way between at 0.4 Å. In our tests DD-RSH-CAM gives Cu₂O its measured gap, but makes those of CuCl, CuBr and CuI 0.5 to 0.8 eV too wide.", "As the Fermi level rises through the gap, the defect's charge goes from 0 to −1. (0/−1) is shallow: no deeper state of its hole was found, and a hydrogen-like model with a calculated band mass of 0.93 free-electron masses binds it by roughly 0.082 eV. No positive state was found to be stable in the gap.", "Counting from the valence-band top, the study from r²SCAN's energies, in HSE06's gap of 2.5 eV, has (0/−1) shallow, about 0.082 eV from the valence-band top by a hydrogen-like model.", "At a charge of −1, it has 4 F at 2.08 to 2.11 Å, where Sr had 4 F at 2.51 Å and 4 Te at 3.43 Å (of which 4 Te are now 3.95 to 4.01 Å away), and lies 1.0 Å off the site.", "In DD-RSH-CAM some of the charge is in a band at a charge of 0, so that state is left out.", "These further numbers aren't settled. A state at a charge of 0 isn't counted, since some of the charge is in a band. If it is counted, then by DD-RSH-CAM's own states, at 0 and −1, (0/−1) lies 0.46 eV above the valence-band top. The energy of so spread a hole depends on the cell. At its one k-point, the perfect crystal's highest filled level lies 0.10 eV below the valence-band top, and the hole gains up to 0.30 eV by exchange with itself."]}, "run_times": {"this_property": ["Our DFT code, r²SCAN DFPT permittivity and Born charges with their ground state (8 atoms, 100 k-points, further k-points of its own for the field's response): 52 s on 4 vCPUs (AMD EPYC).", "Our DFT code, RPA@r²SCAN dielectric matrix at one q-point with its ground state (8 atoms, 4 k-points, 690 empty bands, 150 eV screening cutoff): 11 s on 16 vCPUs (AMD EPYC).", "Our DFT code, DD-RSH-CAM single point (8 atoms, 64 k-points): 23 s on 16 vCPUs (AMD EPYC).", "Our DFT code, r²SCAN single point (8 atoms, 64 k-points): 6 s on 4 vCPUs (AMD EPYC).", "Our DFT code, HSE06 single point (8 atoms, 64 k-points): 17 s on 16 vCPUs (AMD EPYC).", "Our DFT code, r²SCAN single point with band energies (8 atoms, 128 k-points, bands at 4 k-points): 9 s on 4 vCPUs (AMD EPYC).", "Our DFT code, r²SCAN DFPT Γ-point phonons, permittivity and Born charges with their ground state (8 atoms, 100 k-points, further k-points of its own for the field's response): 28 s on 16 vCPUs (AMD EPYC).", "pydefect, finite-size charge corrections, 7 runs: 2 to 3 s each on 4 vCPUs (AMD EPYC), summing to 16 s.", "Its runs, timed or not, include those on the perfect crystal, and the semilocal search for the defect's structures."]}}